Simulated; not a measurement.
{"material": "amorphous SiO₂/largely crystalline HfO₂ with an oxide layer of 75% Yb and 25% Ti", "family": "dipole layers between amorphous silica and largely crystalline hafnia", "design": {"dopant": "Ti", "codopant": "Yb", "share": 75}, "added_cations_1e14_per_cm2": {"Ti": 1.81, "Yb": 5.44}, "method": "Learned potentials made this structure. NEP89 quenched the two films, and PET-MAD relaxed them, and then, with every mass set to 25 u, melted the middle of the stack at 5000 K, held it at 3200 K for 4.5 ps, cooled it to 1400 K in 9 ps and then to 100 K, and relaxed it. r²SCAN in VASP at 420 eV (PAW, Γ point, dipole correction) then relaxed it for up to 12 steps, towards 0.12 eV/Å. Atoms tagged 0 stayed where the potentials put them, and those tagged 2 moved as one body. A threshold shift is the vacuum step of a blank, which is the same stack with a layer of HfO₂, less this stack's. The learned potential is poor for open 4f shells, so it melted Lu in place of Yb, and only the DFT relaxation tells the two apart. There Yb is trivalent, with its 4f electrons held in the core, so their levels are left out of the gap. Our DFT code has no PAW file of Eu, Gd or Yb with 4f in the core, so VASP calculated these cells. The undoped ones are our DFT code's.", "check_against_measurements": "This method missed its check: for six elements, differences between mean shifts were 0.32 V off, where 0.25 was allowed and predicting no change gives 0.44. That supports a large change's direction, and not its size. The other quantities are unchecked. Measured with Ti alone, in other stacks: about +0.25 V for 1 nm of its oxide (Maeng et al., Applied Physics Letters 96, 082905, 2010). No measured shift was compared for Yb.", "limits": "There is no silicon channel, gate metal or fixed charge, and the layer was put at the interface by hand. The potentials have no explicit long-range electrostatics. PET-MAD's energies favour large dipoles more than r²SCAN's do, so it probably exaggerates differences between layers. The slab's free faces can set its gap. The melt's height is fixed by an assumed volume for each oxide, which the added thickness mostly repeats.", "note": "This is one small glass. Its step scatters from glass to glass by 0.6 to 1.2 V, depending on the layer, so only the mean of many is a prediction. A state's shares are of its weight inside VASP's PAW spheres, and another division would give other shares.", "zero_of_the_shifts": "The blank only adds HfO₂ to HfO₂, which should shift nothing, yet its vacuum step lies 0.26 ± 0.05 V from that of the stack with no layer, for an unknown cause. So the zero of these shifts is unsure by about that much, and those from the blank were mostly more negative than the measured ones. This layer's mean shift is negative from the blank and positive from the stack with no layer, so the calculation doesn't show which way it moves a threshold.", "threshold_shift_of_all_cells_V": {"mean": -0.137, "standard_error": 0.068, "cells": 126, "mean_from_the_stack_with_no_layer": 0.123}, "r2SCAN": {"vacuum_step_hafnia_less_silica_eV": -1.983, "slab_gap_eV": 2.988, "highest_filled_state_shares": {"O": 0.96, "Si": 0.01, "Hf": 0.0, "Yb": 0.03, "Ti": 0.0}, "lowest_empty_state_shares": {"O": 0.09, "Si": 0.0, "Hf": 0.04, "Yb": 0.01, "Ti": 0.87}, "threshold_shift_V": 0.838, "largest_force_left_eV_per_angstrom": 0.236, "dopants": {"Ti": {"effective_coordination_number": 4.13, "oxygen_bond_angstrom": 1.869, "share_of_its_oxygens_on_Si": 0.25, "share_of_its_oxygens_on_Hf": 0.5}, "Yb": {"effective_coordination_number": 5.26, "oxygen_bond_angstrom": 2.208, "share_of_its_oxygens_on_Si": 0.41, "share_of_its_oxygens_on_Hf": 0.59}}, "Si_O_Si_bridges": 40, "oxygens_on_one_Si": 16, "O_O_bonds": 0}, "structure_from_the_learned_potentials": {"cell_angstrom": [10.5, 10.5, 29.0], "elements": "O O O O O O O O O Si O O Si Si O Si Si Si O O O O O O O Si O O O O O Si O O O O O O O O O O Si Si Si O Si O O O Si O O O Si Si O O Si Si Si O Si O Si Si O O Si O Si Si O Hf O O Hf Hf Hf O O Hf Hf O O O O Hf O O O O Hf Hf Hf Hf Hf O O O O Hf Hf O O O Hf O Hf O O O Hf Hf O O Hf O O Hf O Hf O O O Hf Hf O O O O O O Hf O O O O O O O O O O O Yb Yb Yb O Yb O O O O O Ti Yb O O Ti Yb O O O O", "tags": "011011101101010001010010001001110010000111001101111111010001000001001111211122121221111211221111112221122222122211212222221212211111221222121111111111111111111111111", "positions_angstrom": [[2.528, 2.356, 7.82], [0.804, 6.557, 10.694], [0.818, 9.165, 10.027], [9.384, 2.866, 5.548], [2.908, 2.52, 13.807], [8.828, 8.681, 10.505], [8.862, 8.143, 14.904], [5.701, 1.542, 8.206], [4.067, 2.27, 10.288], [1.619, 7.767, 9.986], [9.777, 0.232, 5.817], [3.833, 4.773, 12.999], [1.121, 2.605, 8.594], [9.496, 1.03, 12.371], [4.651, 5.591, 5.278], [5.046, 5.304, 8.432], [5.757, 1.38, 6.593], [9.814, 9.75, 9.858], [10.267, 6.33, 7.633], [0.35, 1.758, 12.906], [6.161, 8.542, 7.935], [0.676, 4.146, 8.438], [5.084, 7.03, 14.212], [8.3, 8.687, 6.266], [2.06, 7.514, 8.418], [2.782, 2.344, 6.202], [2.873, 7.884, 11.072], [6.246, 7.569, 5.492], [6.214, 5.723, 7.4], [6.735, 7.332, 10.412], [9.23, 10.24, 13.337], [8.123, 9.239, 13.954], [2.756, 3.814, 5.514], [6.211, 10.37, 6.118], [6.644, 2.25, 10.694], [10.495, 1.789, 7.753], [9.468, 9.701, 8.272], [2.093, 6.323, 6.109], [4.251, 1.66, 5.98], [4.904, 9.188, 10.193], [1.117, 2.249, 10.12], [8.885, 6.598, 11.999], [6.706, 8.83, 6.438], [8.045, 3.649, 6.134], [3.799, 9.286, 11.395], [10.44, 4.663, 12.383], [3.29, 5.213, 6.096], [2.835, 0.006, 11.464], [7.191, 4.302, 12.622], [4.682, 6.682, 9.218], [4.296, 3.465, 13.826], [5.613, 4.067, 9.248], [9.58, 0.562, 10.808], [7.345, 8.498, 12.72], [1.117, 7.121, 7.147], [6.795, 2.81, 12.208], [1.428, 1.684, 5.553], [7.371, 4.934, 5.306], [9.78, 4.975, 8.399], [10.025, 5.693, 11.242], [6.162, 5.963, 5.795], [6.855, 2.518, 6.158], [9.676, 9.382, 6.701], [8.59, 4.231, 7.574], [10.389, 1.69, 6.121], [5.651, 7.98, 9.383], [3.717, 4.89, 7.627], [0.492, 8.458, 6.456], [7.916, 7.75, 11.409], [9.259, 5.176, 9.906], [5.45, 2.469, 9.566], [1.897, 9.124, 15.381], [3.584, 8.952, 23.722], [1.226, 2.019, 14.794], [0.292, 2.559, 19.004], [3.356, 5.862, 16.193], [1.835, 2.551, 23.292], [1.835, 7.8, 23.29], [10.423, 3.749, 17.326], [7.086, 6.511, 23.658], [6.059, 7.983, 16.441], [3.584, 5.136, 22.191], [5.335, 7.799, 23.29], [8.873, 10.404, 18.047], [7.117, 2.581, 19.9], [8.644, 2.684, 17.814], [2.391, 7.628, 18.189], [0.088, 10.386, 22.191], [7.23, 7.68, 19.636], [0.15, 5.869, 15.908], [0.082, 3.702, 23.715], [5.334, 9.266, 21.902], [1.816, 1.413, 19.601], [5.33, 1.479, 19.462], [5.48, 6.5, 19.607], [0.018, 9.298, 18.294], [7.159, 3.916, 18.424], [7.182, 5.232, 20.043], [0.086, 6.512, 23.658], [3.586, 1.262, 23.664], [1.835, 4.015, 21.9], [5.211, 8.886, 14.87], [3.599, 9.483, 18.199], [8.837, 9.27, 21.898], [1.837, 1.289, 21.71], [8.838, 6.541, 21.704], [8.835, 2.549, 23.285], [0.086, 8.954, 23.716], [8.794, 1.363, 19.478], [7.082, 3.7, 23.711], [5.332, 1.287, 21.704], [7.086, 1.26, 23.655], [8.919, 6.575, 19.513], [1.719, 6.346, 19.638], [5.335, 6.538, 21.706], [4.855, 8.221, 18.985], [5.333, 2.55, 23.285], [8.834, 4.019, 21.897], [8.84, 1.29, 21.702], [0.084, 5.135, 22.19], [1.837, 6.537, 21.707], [7.085, 10.384, 22.189], [0.023, 0.126, 20.048], [3.585, 3.703, 23.718], [8.955, 7.815, 17.688], [7.084, 5.136, 22.19], [3.585, 10.385, 22.196], [0.041, 5.31, 20.125], [5.557, 2.813, 17.913], [3.454, 9.362, 16.019], [3.602, 5.584, 20.011], [3.587, 0.071, 20.01], [1.838, 9.264, 21.898], [8.836, 7.802, 23.286], [7.052, 0.117, 19.948], [3.585, 6.51, 23.662], [0.085, 1.261, 23.662], [5.332, 4.017, 21.896], [0.131, 7.81, 19.63], [7.085, 8.952, 23.715], [3.401, 2.548, 19.208], [1.524, 5.177, 17.936], [8.889, 5.236, 17.904], [1.816, 2.877, 16.572], [5.234, 0.12, 17.914], [3.653, 3.843, 17.372], [3.356, 6.797, 13.056], [6.958, 9.18, 18.169], [1.391, 0.062, 14.92], [5.737, 5.827, 15.748], [4.32, 8.928, 12.892], [5.409, 2.5, 13.059], [0.843, 8.542, 16.497], [8.244, 2.069, 12.727], [7.896, 5.542, 15.35], [9.056, 6.762, 16.101], [8.934, 4.225, 13.766], [1.75, 10.477, 18.131], [10.05, 3.096, 15.371], [1.838, 6.603, 16.596], [2.508, 1.988, 11.546], [5.645, 5.382, 17.891], [6.879, 9.962, 14.705], [4.768, 3.82, 15.349], [2.096, 7.741, 14.538]]}, "structure_after_r2SCAN": {"cell_angstrom": [10.5, 10.5, 29.0], "elements": "O O O O O O O O O Si O O Si Si O Si Si Si O O O O O O O Si O O O O O Si O O O O O O O O O O Si Si Si O Si O O O Si O O O Si Si O O Si Si Si O Si O Si Si O O Si O Si Si O Hf O O Hf Hf Hf O O Hf Hf O O O O Hf O O O O Hf Hf Hf Hf Hf O O O O Hf Hf O O O Hf O Hf O O O Hf Hf O O Hf O O Hf O Hf O O O Hf Hf O O O O O O Hf O O O O O O O O O O O Yb Yb Yb O Yb O O O O O Ti Yb O O Ti Yb O O O O", "tags": "011011101101010001010010001001110010000111001101111111010001000001001111211122121221111211221111112221122222122211212222221212211111221222121111111111111111111111111", "positions_angstrom": [[2.528, 2.356, 7.82], [0.814, 6.446, 10.638], [0.804, 9.053, 10.066], [9.384, 2.866, 5.548], [3.16, 1.955, 13.747], [8.756, 8.711, 10.514], [9.359, 7.843, 14.533], [5.701, 1.542, 8.206], [4.234, 2.112, 10.336], [1.628, 7.679, 9.988], [9.777, 0.232, 5.817], [4.023, 4.138, 12.785], [1.121, 2.605, 8.594], [9.725, 0.848, 12.28], [4.651, 5.591, 5.278], [5.046, 5.304, 8.432], [5.757, 1.38, 6.593], [9.834, 9.671, 9.831], [10.267, 6.33, 7.633], [0.563, 1.559, 12.862], [6.161, 8.542, 7.935], [0.676, 4.146, 8.438], [5.547, 6.467, 13.658], [8.3, 8.687, 6.266], [2.06, 7.514, 8.418], [2.782, 2.344, 6.202], [2.918, 7.768, 11.003], [6.246, 7.569, 5.492], [6.214, 5.723, 7.4], [6.702, 7.31, 10.455], [9.454, 10.057, 13.222], [8.457, 9.037, 13.95], [2.756, 3.814, 5.514], [6.211, 10.37, 6.118], [6.856, 2.336, 10.619], [10.495, 1.789, 7.753], [9.468, 9.701, 8.272], [2.093, 6.323, 6.109], [4.251, 1.66, 5.98], [4.896, 9.178, 10.141], [1.17, 2.234, 10.113], [8.925, 6.57, 11.953], [6.706, 8.83, 6.438], [8.045, 3.649, 6.134], [3.839, 9.146, 11.391], [10.458, 4.479, 12.21], [3.29, 5.213, 6.096], [2.894, -0.129, 11.554], [7.326, 3.946, 13.018], [4.69, 6.661, 9.252], [4.534, 2.866, 13.664], [5.574, 4.071, 9.281], [9.714, 0.522, 10.71], [7.4, 8.426, 12.796], [1.117, 7.121, 7.147], [7.01, 2.577, 12.213], [1.428, 1.684, 5.553], [7.371, 4.934, 5.306], [9.78, 4.975, 8.399], [10.016, 5.618, 11.201], [6.162, 5.963, 5.795], [6.855, 2.518, 6.158], [9.676, 9.382, 6.701], [8.59, 4.231, 7.574], [10.389, 1.69, 6.121], [5.659, 7.974, 9.372], [3.717, 4.89, 7.627], [0.492, 8.458, 6.456], [7.925, 7.702, 11.408], [9.194, 5.173, 9.875], [5.564, 2.457, 9.576], [2.328, 8.386, 14.878], [4.052, 7.898, 23.173], [1.596, 1.285, 14.725], [0.646, 1.547, 18.846], [3.852, 5.262, 15.761], [2.303, 1.497, 22.742], [2.304, 6.746, 22.74], [10.876, 2.835, 17.29], [7.555, 5.457, 23.109], [6.42, 7.183, 15.969], [4.052, 4.082, 21.642], [5.804, 6.745, 22.741], [9.423, 9.409, 17.579], [7.553, 1.573, 19.432], [9.101, 1.665, 17.439], [2.642, 6.872, 17.753], [0.557, 9.332, 21.642], [7.672, 6.695, 18.98], [0.637, 5.218, 15.128], [0.551, 2.648, 23.166], [5.802, 8.212, 21.353], [2.311, 0.458, 19.085], [5.78, 0.508, 18.987], [5.955, 5.554, 19.051], [0.574, 8.3, 17.895], [7.613, 2.926, 17.966], [7.61, 4.245, 19.555], [0.554, 5.458, 23.109], [4.055, 0.208, 23.115], [2.304, 2.962, 21.351], [5.712, 8.282, 14.454], [4.056, 8.548, 17.695], [9.306, 8.216, 21.349], [2.306, 0.235, 21.161], [9.307, 5.487, 21.155], [9.303, 1.495, 22.735], [0.554, 7.9, 23.166], [9.252, 0.344, 19.009], [7.551, 2.646, 23.162], [5.8, 0.233, 21.155], [7.555, 0.206, 23.106], [9.357, 5.596, 19.006], [2.154, 5.432, 19.103], [5.803, 5.484, 21.157], [5.186, 7.218, 18.519], [5.802, 1.496, 22.736], [9.303, 2.965, 21.348], [9.309, 0.236, 21.153], [0.553, 4.081, 21.64], [2.306, 5.484, 21.157], [7.554, 9.33, 21.64], [0.543, -0.926, 19.559], [4.053, 2.649, 23.168], [9.549, 6.86, 17.237], [7.552, 4.082, 21.64], [4.053, 9.331, 21.646], [0.55, 4.256, 19.549], [5.967, 1.89, 17.487], [3.87, 8.543, 15.553], [4.045, 4.548, 19.326], [4.022, -0.921, 19.506], [2.306, 8.21, 21.349], [9.305, 6.748, 22.737], [7.525, -0.907, 19.439], [4.053, 5.457, 23.112], [0.554, 0.207, 23.112], [5.801, 2.963, 21.346], [0.542, 6.8, 19.255], [7.554, 7.898, 23.166], [3.909, 1.602, 18.882], [1.894, 4.397, 17.349], [9.329, 4.186, 17.555], [2.245, 1.882, 16.549], [5.694, -0.823, 17.456], [4.184, 3.098, 17.175], [3.824, 6.253, 12.561], [7.457, 8.308, 17.576], [1.784, -0.66, 14.509], [6.224, 5.127, 15.149], [4.527, 8.624, 12.758], [5.665, 1.95, 12.903], [1.249, 7.728, 15.953], [8.473, 1.848, 12.635], [8.432, 5.112, 15.072], [9.711, 6.319, 15.475], [9.429, 3.649, 13.79], [2.222, 9.577, 17.615], [10.522, 2.438, 15.319], [2.246, 5.835, 16.029], [2.596, 1.884, 11.48], [6.165, 4.463, 17.351], [7.311, 9.522, 14.972], [5.091, 3.168, 15.142], [2.493, 7.034, 13.986]]}, "run_times": ["melt and quench of 2 cells with the learned potential PET-MAD, 64 runs (165 atoms): 2,220 to 6,643 s each on 4 vCPUs (AMD EPYC, Intel Xeon).", "r²SCAN relaxation in VASP, 127 runs (165 atoms): 1,233 to 15,288 s each on 16 vCPUs (AMD EPYC, Intel Xeon).", "HSE06 single point in VASP, 4 runs (165 atoms): 1,239 to 1,842 s each on 16 vCPUs (AMD EPYC, Intel Xeon)."]}